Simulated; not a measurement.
{"material": "amorphous B₀.₉Nb₀.₁O₁.₆ on GaN", "family": "amorphous insulators on GaN and silicon carbide", "design": {"channel": "GaN", "host": "B", "guest": "Nb", "share": 0.1, "nitrogen": 0}, "what": "one periodic stack of amorphous B₀.₉Nb₀.₁O₁.₆ and GaN(0001), with two interfaces", "formula": "Ga120Nb5B45H18N120O89", "method": "Quenched from the melt with the learned potential PET-MAD, and partly relaxed in r²SCAN with the channel's inner planes held. The barriers use this stack's line-up, HSE06 edges for the channel, and dielectric-dependent PBE0 edges for the vibrating glass. The channel is two mirrored halves, whose backs are capped with hydrogen and face each other across a gap.", "check_against_measurements": {"summary": "Barriers for holes were compared with 18 photoemission values from three groups, mostly of simple oxides on GaN. A change of insulator within one group's values was 0.63 eV off, against 1.03 eV for predicting no change, but among the metal oxides alone it was hardly better than predicting no change. Barriers for electrons failed the same check (1.6 eV off, no better than no change), and oxynitrides, the interface's own dipole and the other properties are unchecked.", "properties": {"barrier for holes": {"bar": "missed, with an error in a change of 0.63 eV, where 0.5 was allowed and predicting no change gives 1.03", "least_change_taken_as_resolved": "0.65 eV"}}, "failed": {"barrier for electrons": "an error in a change of 1.63 eV, against a bar of 0.50 and 1.60 for predicting no change"}}, "known_limit": "Against 12 measured cases on GaN and SiC, ten of this method's conduction edges were within about 0.8 eV, as often high as low. MgO's was about 3 eV too low, and that of an oxide of Al and Ti 1.5 eV too high. So a change in the barrier for electrons between insulators was no better than predicting none.", "caveats": ["By our own rule, a cell is partly crystallised if its cations' strongest Bragg peak is over half a perfect crystal's. Glassy ones have 0.15 to 0.4 of it, and some lie between.", "The hybrid's gaps of these glasses can miss those of real films by about 2 eV either way. Silica's is 9.9 eV against a measured 8.9 (Afanas'ev and Stesmans, 2000), and MgO's barriers on GaN are 2.3 eV for holes and 0.1 for electrons, against a measured 1.2 and 2.8 (Supardan and colleagues, 2019)."], "quench_ps": 13.8, "partly_crystallised": false, "strongest_bragg_peak_of_the_cations": 0.14, "barriers_ev": {"electrons": 2.771, "holes": 2.038}, "r2scan_gap_at_one_k_point_ev": 2.198, "largest_force_left_ev_angstrom": 0.205, "structure_from_learned_potential": {"lattice_angstrom": [[9.567, 5.524, 0.0], [-9.567, 5.524, 0.0], [0.0, 0.0, 50.073]], "sites_fractional": [["Ga", 0.0009, 0.5169, 0.5601], ["Ga", 0.1588, 0.8196, 0.56], ["Ga", 0.9993, 0.0003, 0.5543], ["Ga", 0.1609, 0.3352, 0.561], ["Ga", 0.3391, 0.6675, 0.5574], ["Ga", 0.3294, 0.164, 0.5605], ["Ga", 0.498, 0.4951, 0.559], ["Ga", 0.6698, 0.8306, 0.5608], ["Ga", 0.4881, 0.989, 0.561], ["Ga", 0.6594, 0.3285, 0.561], ["Ga", 0.8342, 0.6703, 0.5579], ["Ga", 0.8281, 0.1661, 0.5612], ["N", 0.1741, 0.6658, 0.5455], ["N", 0.3238, 0.9936, 0.5478], ["N", 0.1637, 0.1703, 0.5475], ["N", 0.3311, 0.4969, 0.5469], ["N", 0.5069, 0.834, 0.5472], ["N", 0.4951, 0.3278, 0.547], ["N", 0.6641, 0.6631, 0.5467], ["N", 0.8323, 0.0002, 0.5473], ["N", 0.6578, 0.1591, 0.5489], ["N", 0.8269, 0.4978, 0.5477], ["N", 0.003, 0.8363, 0.5457], ["N", 0.9943, 0.3397, 0.5493], ["Ga", 0.1676, 0.6665, 0.5073], ["Ga", 0.3322, 0.9991, 0.5088], ["Ga", 0.1681, 0.1688, 0.508], ["Ga", 0.3331, 0.4994, 0.5081], ["Ga", 0.5015, 0.8341, 0.5083], ["Ga", 0.4998, 0.3326, 0.5083], ["Ga", 0.6658, 0.6663, 0.5081], ["Ga", 0.8316, 0.9999, 0.5079], ["Ga", 0.6651, 0.1654, 0.5092], ["Ga", 0.8321, 0.4987, 0.5084], ["Ga", 0.0011, 0.8331, 0.507], ["Ga", 0.9994, 0.3345, 0.5093], ["N", 0.0, 0.5, 0.4957], ["N", 0.1667, 0.8333, 0.4957], ["N", 0.0, 0.0, 0.4957], ["N", 0.1667, 0.3333, 0.4957], ["N", 0.3333, 0.6667, 0.4957], ["N", 0.3333, 0.1667, 0.4957], ["N", 0.5, 0.5, 0.4957], ["N", 0.6667, 0.8333, 0.4957], ["N", 0.5, 0.0, 0.4957], ["N", 0.6667, 0.3333, 0.4957], ["N", 0.8333, 0.6667, 0.4957], ["N", 0.8333, 0.1667, 0.4957], ["Ga", 0.0, 0.5, 0.4566], ["Ga", 0.1667, 0.8333, 0.4566], ["Ga", 0.0, 0.0, 0.4566], ["Ga", 0.1667, 0.3333, 0.4566], ["Ga", 0.3333, 0.6667, 0.4566], ["Ga", 0.3333, 0.1667, 0.4566], ["Ga", 0.5, 0.5, 0.4566], ["Ga", 0.6667, 0.8333, 0.4566], ["Ga", 0.5, 0.0, 0.4566], ["Ga", 0.6667, 0.3333, 0.4566], ["Ga", 0.8333, 0.6667, 0.4566], ["Ga", 0.8333, 0.1667, 0.4566], ["N", 0.1667, 0.6667, 0.4438], ["N", 0.3333, 1.0, 0.4438], ["N", 0.1667, 0.1667, 0.4438], ["N", 0.3333, 0.5, 0.4438], ["N", 0.5, 0.8333, 0.4438], ["N", 0.5, 0.3333, 0.4438], ["N", 0.6667, 0.6667, 0.4438], ["N", 0.8333, 1.0, 0.4438], ["N", 0.6667, 0.1667, 0.4438], ["N", 0.8333, 0.5, 0.4438], ["N", 0.0, 0.8333, 0.4438], ["N", 1.0, 0.3333, 0.4438], ["Ga", 0.1667, 0.6667, 0.4047], ["Ga", 0.3333, 1.0, 0.4047], ["Ga", 0.1667, 0.1667, 0.4047], ["Ga", 0.3333, 0.5, 0.4047], ["Ga", 0.5, 0.8333, 0.4047], ["Ga", 0.5, 0.3333, 0.4047], ["Ga", 0.6667, 0.6667, 0.4047], ["Ga", 0.8333, 1.0, 0.4047], ["Ga", 0.6667, 0.1667, 0.4047], ["Ga", 0.8333, 0.5, 0.4047], ["Ga", 0.0, 0.8333, 0.4047], ["Ga", 1.0, 0.3333, 0.4047], ["N", 0.0, 0.5, 0.392], ["N", 0.1667, 0.8333, 0.392], ["N", 0.0, 0.0, 0.392], ["N", 0.1667, 0.3333, 0.392], ["N", 0.3333, 0.6667, 0.392], ["N", 0.3333, 0.1667, 0.392], ["N", 0.5, 0.5, 0.392], ["N", 0.6667, 0.8333, 0.392], ["N", 0.5, 0.0, 0.392], ["N", 0.6667, 0.3333, 0.392], ["N", 0.8333, 0.6667, 0.392], ["N", 0.8333, 0.1667, 0.392], ["Ga", 0.0, 0.5, 0.3529], ["Ga", 0.1667, 0.8333, 0.3529], ["Ga", 0.0, 0.0, 0.3529], ["Ga", 0.1667, 0.3333, 0.3529], ["Ga", 0.3333, 0.6667, 0.3529], ["Ga", 0.3333, 0.1667, 0.3529], ["Ga", 0.5, 0.5, 0.3529], ["Ga", 0.6667, 0.8333, 0.3529], ["Ga", 0.5, 0.0, 0.3529], ["Ga", 0.6667, 0.3333, 0.3529], ["Ga", 0.8333, 0.6667, 0.3529], ["Ga", 0.8333, 0.1667, 0.3529], ["N", 0.1667, 0.6667, 0.3401], ["N", 0.3333, 1.0, 0.3401], ["N", 0.1667, 0.1667, 0.3401], ["N", 0.3333, 0.5, 0.3401], ["N", 0.5, 0.8333, 0.3401], ["N", 0.5, 0.3333, 0.3401], ["N", 0.6667, 0.6667, 0.3401], ["N", 0.8333, 1.0, 0.3401], ["N", 0.6667, 0.1667, 0.3401], ["N", 0.8333, 0.5, 0.3401], ["N", 0.0, 0.8333, 0.3401], ["N", 1.0, 0.3333, 0.3401], ["H", 0.3333, 1.0, 0.3197], ["H", 0.1667, 0.1667, 0.3197], ["H", 0.3333, 0.5, 0.3197], ["H", 0.5, 0.8333, 0.3197], ["H", 0.6667, 0.6667, 0.3197], ["H", 0.6667, 0.1667, 0.3197], ["H", 0.8333, 0.5, 0.3197], ["H", 0.0, 0.8333, 0.3197], ["H", 1.0, 0.3333, 0.3197], ["Ga", 0.0033, 0.4995, 0.001], ["Ga", 0.1633, 0.8297, 0.9998], ["Ga", 0.998, 0.9981, 0.0001], ["Ga", 0.1593, 0.3218, 0.0001], ["Ga", 0.3329, 0.6675, 0.001], ["Ga", 0.3345, 0.1673, 0.9989], ["Ga", 0.5051, 0.5004, 0.0048], ["Ga", 0.6692, 0.8368, 0.9984], ["Ga", 0.4939, 0.9919, 0.9989], ["Ga", 0.6707, 0.3289, 0.9986], ["Ga", 0.8294, 0.6598, 0.0014], ["Ga", 0.8307, 0.1668, 0.9999], ["N", 0.1681, 0.6677, 0.014], ["N", 0.33, 0.9988, 0.0118], ["N", 0.1667, 0.1607, 0.0133], ["N", 0.3313, 0.4954, 0.0107], ["N", 0.5003, 0.8295, 0.0127], ["N", 0.5046, 0.3333, 0.0123], ["N", 0.6661, 0.6708, 0.0137], ["N", 0.8328, 0.0005, 0.0126], ["N", 0.6582, 0.1578, 0.0131], ["N", 0.8349, 0.495, 0.0131], ["N", 0.9972, 0.8278, 0.0125], ["N", 0.9987, 0.3314, 0.0136], ["Ga", 0.1664, 0.6671, 0.0523], ["Ga", 0.3334, 0.0, 0.0512], ["Ga", 0.1667, 0.1653, 0.0518], ["Ga", 0.3317, 0.4993, 0.0519], ["Ga", 0.5009, 0.8338, 0.0516], ["Ga", 0.501, 0.3317, 0.0519], ["Ga", 0.6677, 0.6691, 0.0525], ["Ga", 0.8331, 0.0004, 0.0514], ["Ga", 0.6653, 0.1651, 0.0515], ["Ga", 0.8334, 0.4984, 0.0518], ["Ga", 0.0003, 0.8329, 0.0517], ["Ga", 0.9991, 0.3327, 0.052], ["N", 0.0, 0.5, 0.0646], ["N", 0.1667, 0.8333, 0.0646], ["N", 0.0, 0.0, 0.0646], ["N", 0.1667, 0.3333, 0.0646], ["N", 0.3333, 0.6667, 0.0646], ["N", 0.3333, 0.1667, 0.0646], ["N", 0.5, 0.5, 0.0646], ["N", 0.6667, 0.8333, 0.0646], ["N", 0.5, 0.0, 0.0646], ["N", 0.6667, 0.3333, 0.0646], ["N", 0.8333, 0.6667, 0.0646], ["N", 0.8333, 0.1667, 0.0646], ["Ga", 0.0, 0.5, 0.1037], ["Ga", 0.1667, 0.8333, 0.1037], ["Ga", 0.0, 0.0, 0.1037], ["Ga", 0.1667, 0.3333, 0.1037], ["Ga", 0.3333, 0.6667, 0.1037], ["Ga", 0.3333, 0.1667, 0.1037], ["Ga", 0.5, 0.5, 0.1037], ["Ga", 0.6667, 0.8333, 0.1037], ["Ga", 0.5, 0.0, 0.1037], ["Ga", 0.6667, 0.3333, 0.1037], ["Ga", 0.8333, 0.6667, 0.1037], ["Ga", 0.8333, 0.1667, 0.1037], ["N", 0.1667, 0.6667, 0.1165], ["N", 0.3333, 1.0, 0.1165], ["N", 0.1667, 0.1667, 0.1165], ["N", 0.3333, 0.5, 0.1165], ["N", 0.5, 0.8333, 0.1165], ["N", 0.5, 0.3333, 0.1165], ["N", 0.6667, 0.6667, 0.1165], ["N", 0.8333, 1.0, 0.1165], ["N", 0.6667, 0.1667, 0.1165], ["N", 0.8333, 0.5, 0.1165], ["N", 0.0, 0.8333, 0.1165], ["N", 1.0, 0.3333, 0.1165], ["Ga", 0.1667, 0.6667, 0.1556], ["Ga", 0.3333, 1.0, 0.1556], ["Ga", 0.1667, 0.1667, 0.1556], ["Ga", 0.3333, 0.5, 0.1556], ["Ga", 0.5, 0.8333, 0.1556], ["Ga", 0.5, 0.3333, 0.1556], ["Ga", 0.6667, 0.6667, 0.1556], ["Ga", 0.8333, 1.0, 0.1556], ["Ga", 0.6667, 0.1667, 0.1556], ["Ga", 0.8333, 0.5, 0.1556], ["Ga", 0.0, 0.8333, 0.1556], ["Ga", 1.0, 0.3333, 0.1556], ["N", 0.0, 0.5, 0.1684], ["N", 0.1667, 0.8333, 0.1684], ["N", 0.0, 0.0, 0.1684], ["N", 0.1667, 0.3333, 0.1684], ["N", 0.3333, 0.6667, 0.1684], ["N", 0.3333, 0.1667, 0.1684], ["N", 0.5, 0.5, 0.1684], ["N", 0.6667, 0.8333, 0.1684], ["N", 0.5, 0.0, 0.1684], ["N", 0.6667, 0.3333, 0.1684], ["N", 0.8333, 0.6667, 0.1684], ["N", 0.8333, 0.1667, 0.1684], ["Ga", 0.0, 0.5, 0.2075], ["Ga", 0.1667, 0.8333, 0.2075], ["Ga", 0.0, 0.0, 0.2075], ["Ga", 0.1667, 0.3333, 0.2075], ["Ga", 0.3333, 0.6667, 0.2075], ["Ga", 0.3333, 0.1667, 0.2075], ["Ga", 0.5, 0.5, 0.2075], ["Ga", 0.6667, 0.8333, 0.2075], ["Ga", 0.5, 0.0, 0.2075], ["Ga", 0.6667, 0.3333, 0.2075], ["Ga", 0.8333, 0.6667, 0.2075], ["Ga", 0.8333, 0.1667, 0.2075], ["N", 0.1667, 0.6667, 0.2203], ["N", 0.3333, 1.0, 0.2203], ["N", 0.1667, 0.1667, 0.2203], ["N", 0.3333, 0.5, 0.2203], ["N", 0.5, 0.8333, 0.2203], ["N", 0.5, 0.3333, 0.2203], ["N", 0.6667, 0.6667, 0.2203], ["N", 0.8333, 1.0, 0.2203], ["N", 0.6667, 0.1667, 0.2203], ["N", 0.8333, 0.5, 0.2203], ["N", 0.0, 0.8333, 0.2203], ["N", 1.0, 0.3333, 0.2203], ["H", 0.3333, 1.0, 0.2406], ["H", 0.1667, 0.1667, 0.2406], ["H", 0.3333, 0.5, 0.2406], ["H", 0.5, 0.8333, 0.2406], ["H", 0.6667, 0.6667, 0.2406], ["H", 0.6667, 0.1667, 0.2406], ["H", 0.8333, 0.5, 0.2406], ["H", 0.0, 0.8333, 0.2406], ["H", 1.0, 0.3333, 0.2406], ["O", 0.6763, 0.2958, 0.9632], ["O", 0.3053, 0.2658, 0.9208], ["B", 0.2247, 0.2991, 0.7269], ["B", 0.6249, 0.0471, 0.6562], ["O", 0.5258, 0.6859, 0.8327], ["B", 0.0736, 0.4947, 0.892], ["B", 0.7527, 0.7474, 0.6072], ["O", 0.2334, 0.3585, 0.8874], ["O", 0.3249, 0.4847, 0.8467], ["B", 0.1203, 0.7189, 0.6728], ["B", 0.3355, 0.5403, 0.7155], ["B", 0.5473, 0.8071, 0.8445], ["O", 0.685, 0.6201, 0.9271], ["B", 0.5826, 0.5713, 0.7], ["O", 0.0604, 0.0339, 0.8786], ["B", 0.9405, 0.9436, 0.9398], ["B", 0.6397, 0.591, 0.9018], ["O", 0.6413, 0.431, 0.6376], ["O", 0.0231, 0.216, 0.9228], ["O", 0.3408, 0.4743, 0.647], ["O", 0.9283, 0.1513, 0.8784], ["O", 0.2932, 0.1456, 0.5956], ["O", 0.8206, 0.9171, 0.9267], ["O", 0.5667, 0.2788, 0.7503], ["O", 0.6171, 0.7439, 0.7512], ["O", 0.7377, 0.7846, 0.7922], ["B", 0.3192, 0.3066, 0.895], ["Nb", 0.4697, 0.3551, 0.7683], ["O", 0.0142, 0.9942, 0.6259], ["O", 0.6539, 0.3275, 0.5967], ["B", 0.1704, 0.5425, 0.9553], ["B", 0.5912, 0.8371, 0.7385], ["O", 0.5887, 0.8533, 0.9168], ["O", 0.3446, 0.2173, 0.9642], ["O", 0.8179, 0.4667, 0.6828], ["O", 0.3057, 0.2959, 0.747], ["O", 0.0492, 0.9471, 0.9238], ["B", 0.5329, 0.4238, 0.8689], ["B", 0.0027, 0.0827, 0.6437], ["O", 0.1256, 0.8653, 0.8905], ["O", 0.0852, 0.1242, 0.666], ["O", 0.4056, 0.9156, 0.5938], ["O", 0.7875, 0.9336, 0.6773], ["O", 0.0035, 0.718, 0.6841], ["O", 0.65, 0.278, 0.7067], ["O", 0.5758, 0.6594, 0.8907], ["B", 0.2459, 0.4552, 0.8689], ["O", 0.7202, 0.1088, 0.6762], ["O", 0.1852, 0.4534, 0.9387], ["O", 0.679, 0.7003, 0.6911], ["O", 0.7428, 0.5879, 0.9696], ["O", 0.4724, 0.2032, 0.6287], ["B", 0.6986, 0.8312, 0.6942], ["O", 0.8647, 0.7475, 0.5927], ["O", 0.4149, 0.2681, 0.7979], ["O", 0.6697, 0.1557, 0.9272], ["O", 0.1091, 0.6107, 0.7297], ["B", 0.5693, 0.2086, 0.7281], ["B", 0.7814, 0.6218, 0.9443], ["O", 0.7996, 0.1639, 0.9644], ["O", 0.0352, 0.6708, 0.5855], ["O", 0.4826, 0.4867, 0.5955], ["O", 0.8542, 0.0889, 0.7937], ["O", 0.3509, 0.7848, 0.6347], ["O", 0.0997, 0.2542, 0.9668], ["O", 0.0705, 0.6043, 0.9047], ["B", 0.6971, 0.4106, 0.6977], ["O", 0.307, 0.8174, 0.9256], ["O", 0.4418, 0.9303, 0.9637], ["O", 0.5271, 0.8203, 0.8711], ["O", 0.9714, 0.3637, 0.8971], ["Nb", 0.1007, 0.7623, 0.9227], ["B", 0.9897, 0.5978, 0.737], ["B", 0.4648, 0.5511, 0.8417], ["B", 0.5893, 0.3208, 0.6201], ["O", 0.2963, 0.6708, 0.963], ["O", 0.5229, 0.8974, 0.7503], ["B", 0.9644, 0.7004, 0.6077], ["Nb", 0.3398, 0.499, 0.6134], ["B", 0.3644, 0.8681, 0.6564], ["O", 0.1822, 0.8153, 0.962], ["O", 0.4503, 0.5358, 0.7075], ["O", 0.9061, 0.1235, 0.6398], ["O", 0.252, 0.8263, 0.6729], ["B", 0.6448, 0.6932, 0.7739], ["O", 0.1747, 0.3605, 0.5974], ["O", 0.0453, 0.5126, 0.965], ["O", 0.641, 0.4878, 0.8873], ["O", 0.6106, 0.923, 0.8286], ["O", 0.0605, 0.5779, 0.6656], ["O", 0.9569, 0.9418, 0.9658], ["O", 0.8895, 0.9795, 0.846], ["B", 0.3759, 0.8021, 0.6083], ["O", 0.6453, 0.8268, 0.9621], ["O", 0.9163, 0.6734, 0.9355], ["B", 0.3468, 0.194, 0.938], ["B", 0.7188, 0.2092, 0.9526], ["O", 0.3527, 0.6764, 0.5957], ["B", 0.9568, 0.0548, 0.868], ["O", 0.872, 0.5702, 0.7435], ["B", 0.3396, 0.1285, 0.6198], ["O", 0.1541, 0.1882, 0.7105], ["O", 0.2435, 0.0299, 0.6367], ["B", 0.7452, 0.5603, 0.6306], ["O", 0.8714, 0.5804, 0.6223], ["B", 0.5661, 0.7781, 0.8933], ["B", 0.1082, 0.9463, 0.6286], ["O", 0.1771, 0.5272, 0.8736], ["B", 0.1015, 0.3077, 0.9428], ["O", 0.4872, 0.9801, 0.6632], ["B", 0.4405, 0.9398, 0.7373], ["O", 0.8434, 0.1466, 0.5962], ["O", 0.9371, 0.16, 0.6955], ["O", 0.5792, 0.5521, 0.7768], ["O", 0.07, 0.814, 0.6219], ["O", 0.2997, 0.842, 0.7344], ["B", 0.2505, 0.7075, 0.7275], ["O", 0.219, 0.4201, 0.7227], ["O", 0.3805, 0.1016, 0.9274], ["B", 0.315, 0.8164, 0.9548], ["O", 0.4139, 0.3082, 0.8772], ["Nb", 0.7801, 0.9448, 0.8136], ["Nb", 0.4872, 0.0173, 0.9171], ["B", 0.0589, 0.1604, 0.6906], ["B", 0.6879, 0.8661, 0.9372], ["B", 0.0769, 0.9546, 0.8965], ["O", 0.6338, 0.871, 0.7127], ["O", 0.487, 0.0671, 0.7269], ["O", 0.6859, 0.8107, 0.5969], ["B", 0.978, 0.243, 0.8995], ["O", 0.7137, 0.6678, 0.6296], ["O", 0.6689, 0.0564, 0.6301], ["O", 0.4877, 0.0327, 0.8834], ["O", 0.5449, 0.4901, 0.8452], ["B", 0.805, 0.107, 0.6215], ["B", 0.8169, 0.0719, 0.682], ["O", 0.6137, 0.4671, 0.7015], ["O", 0.3383, 0.6657, 0.7174], ["B", 0.9431, 0.5749, 0.6777]]}, "structure_after_r2scan": {"lattice_angstrom": [[9.567, 5.524, 0.0], [-9.567, 5.524, 0.0], [0.0, 0.0, 50.073]], "sites_fractional": [["Ga", 0.0006, 0.5159, 0.5601], ["Ga", 0.1574, 0.8193, 0.5607], ["Ga", 0.9996, 0.0011, 0.5553], ["Ga", 0.163, 0.3375, 0.5617], ["Ga", 0.3401, 0.67, 0.5582], ["Ga", 0.332, 0.1656, 0.5606], ["Ga", 0.5001, 0.4968, 0.5597], ["Ga", 0.6709, 0.8312, 0.5611], ["Ga", 0.4916, 0.9916, 0.5612], ["Ga", 0.6632, 0.3329, 0.5614], ["Ga", 0.8356, 0.6702, 0.5585], ["Ga", 0.8314, 0.1674, 0.5614], ["N", 0.1748, 0.6669, 0.5458], ["N", 0.3249, 0.9936, 0.5484], ["N", 0.1651, 0.1711, 0.5482], ["N", 0.3334, 0.4997, 0.5473], ["N", 0.5079, 0.8352, 0.5473], ["N", 0.4979, 0.3302, 0.5471], ["N", 0.6662, 0.6645, 0.5469], ["N", 0.8328, 0.0007, 0.5472], ["N", 0.6609, 0.1624, 0.5494], ["N", 0.8288, 0.4996, 0.547], ["N", 0.0034, 0.8372, 0.5459], ["N", 0.9967, 0.3409, 0.5491], ["Ga", 0.1678, 0.6666, 0.5076], ["Ga", 0.3319, 0.9988, 0.5092], ["Ga", 0.1679, 0.1689, 0.5085], ["Ga", 0.3334, 0.4999, 0.5086], ["Ga", 0.5016, 0.834, 0.5085], ["Ga", 0.5004, 0.3333, 0.5086], ["Ga", 0.6661, 0.6663, 0.5084], ["Ga", 0.8318, 0.9998, 0.5081], ["Ga", 0.6655, 0.1661, 0.5096], ["Ga", 0.8323, 0.4993, 0.5084], ["Ga", 0.001, 0.8333, 0.5073], ["Ga", 0.9999, 0.335, 0.5095], ["N", 0.0, 0.5, 0.4957], ["N", 0.1667, 0.8333, 0.4957], ["N", 0.0, 0.0, 0.4957], ["N", 0.1667, 0.3333, 0.4957], ["N", 0.3333, 0.6667, 0.4957], ["N", 0.3333, 0.1667, 0.4957], ["N", 0.5, 0.5, 0.4957], ["N", 0.6667, 0.8333, 0.4957], ["N", 0.5, 0.0, 0.4957], ["N", 0.6667, 0.3333, 0.4957], ["N", 0.8333, 0.6667, 0.4957], ["N", 0.8333, 0.1667, 0.4957], ["Ga", 0.0, 0.5, 0.4566], ["Ga", 0.1667, 0.8333, 0.4566], ["Ga", 0.0, 0.0, 0.4566], ["Ga", 0.1667, 0.3333, 0.4566], ["Ga", 0.3333, 0.6667, 0.4566], ["Ga", 0.3333, 0.1667, 0.4566], ["Ga", 0.5, 0.5, 0.4566], ["Ga", 0.6667, 0.8333, 0.4566], ["Ga", 0.5, 0.0, 0.4566], ["Ga", 0.6667, 0.3333, 0.4566], ["Ga", 0.8333, 0.6667, 0.4566], ["Ga", 0.8333, 0.1667, 0.4566], ["N", 0.1667, 0.6667, 0.4438], ["N", 0.3333, 1.0, 0.4438], ["N", 0.1667, 0.1667, 0.4438], ["N", 0.3333, 0.5, 0.4438], ["N", 0.5, 0.8333, 0.4438], ["N", 0.5, 0.3333, 0.4438], ["N", 0.6667, 0.6667, 0.4438], ["N", 0.8333, 1.0, 0.4438], ["N", 0.6667, 0.1667, 0.4438], ["N", 0.8333, 0.5, 0.4438], ["N", 0.0, 0.8333, 0.4438], ["N", 1.0, 0.3333, 0.4438], ["Ga", 0.1667, 0.6667, 0.4047], ["Ga", 0.3333, 1.0, 0.4047], ["Ga", 0.1667, 0.1667, 0.4047], ["Ga", 0.3333, 0.5, 0.4047], ["Ga", 0.5, 0.8333, 0.4047], ["Ga", 0.5, 0.3333, 0.4047], ["Ga", 0.6667, 0.6667, 0.4047], ["Ga", 0.8333, 1.0, 0.4047], ["Ga", 0.6667, 0.1667, 0.4047], ["Ga", 0.8333, 0.5, 0.4047], ["Ga", 0.0, 0.8333, 0.4047], ["Ga", 1.0, 0.3333, 0.4047], ["N", 0.0, 0.5, 0.392], ["N", 0.1667, 0.8333, 0.392], ["N", 0.0, 0.0, 0.392], ["N", 0.1667, 0.3333, 0.392], ["N", 0.3333, 0.6667, 0.392], ["N", 0.3333, 0.1667, 0.392], ["N", 0.5, 0.5, 0.392], ["N", 0.6667, 0.8333, 0.392], ["N", 0.5, 0.0, 0.392], ["N", 0.6667, 0.3333, 0.392], ["N", 0.8333, 0.6667, 0.392], ["N", 0.8333, 0.1667, 0.392], ["Ga", 0.0, 0.5, 0.3529], ["Ga", 0.1667, 0.8333, 0.3529], ["Ga", 0.0, 0.0, 0.3529], ["Ga", 0.1667, 0.3333, 0.3529], ["Ga", 0.3333, 0.6667, 0.3529], ["Ga", 0.3333, 0.1667, 0.3529], ["Ga", 0.5, 0.5, 0.3529], ["Ga", 0.6667, 0.8333, 0.3529], ["Ga", 0.5, 0.0, 0.3529], ["Ga", 0.6667, 0.3333, 0.3529], ["Ga", 0.8333, 0.6667, 0.3529], ["Ga", 0.8333, 0.1667, 0.3529], ["N", 0.1667, 0.6667, 0.3401], ["N", 0.3333, 1.0, 0.3401], ["N", 0.1667, 0.1667, 0.3401], ["N", 0.3333, 0.5, 0.3401], ["N", 0.5, 0.8333, 0.3401], ["N", 0.5, 0.3333, 0.3401], ["N", 0.6667, 0.6667, 0.3401], ["N", 0.8333, 1.0, 0.3401], ["N", 0.6667, 0.1667, 0.3401], ["N", 0.8333, 0.5, 0.3401], ["N", 0.0, 0.8333, 0.3401], ["N", 1.0, 0.3333, 0.3401], ["H", 0.3333, 1.0, 0.3197], ["H", 0.1667, 0.1667, 0.3197], ["H", 0.3333, 0.5, 0.3197], ["H", 0.5, 0.8333, 0.3197], ["H", 0.6667, 0.6667, 0.3197], ["H", 0.6667, 0.1667, 0.3197], ["H", 0.8333, 0.5, 0.3197], ["H", 0.0, 0.8333, 0.3197], ["H", 1.0, 0.3333, 0.3197], ["Ga", 0.0041, 0.502, 0.001], ["Ga", 0.1646, 0.8326, 0.9999], ["Ga", 0.998, 0.9993, 0.0003], ["Ga", 0.1595, 0.3237, 0.9997], ["Ga", 0.3342, 0.6708, 0.0009], ["Ga", 0.3354, 0.1699, 0.9988], ["Ga", 0.5051, 0.5017, 0.0042], ["Ga", 0.6701, 0.8393, 0.9983], ["Ga", 0.4953, 0.9952, 0.9992], ["Ga", 0.6716, 0.3313, 0.9988], ["Ga", 0.8304, 0.662, 0.0015], ["Ga", 0.8312, 0.1687, 0.9998], ["N", 0.1693, 0.6704, 0.014], ["N", 0.3308, 0.0015, 0.0121], ["N", 0.167, 0.1629, 0.0131], ["N", 0.3318, 0.4977, 0.0106], ["N", 0.5013, 0.832, 0.0128], ["N", 0.5054, 0.3353, 0.0125], ["N", 0.6666, 0.6723, 0.0134], ["N", 0.8332, 0.0028, 0.0127], ["N", 0.6595, 0.1603, 0.0133], ["N", 0.8357, 0.497, 0.0133], ["N", 0.9981, 0.8296, 0.0126], ["N", 0.9994, 0.3334, 0.0134], ["Ga", 0.1665, 0.6674, 0.0523], ["Ga", 0.3333, 0.0004, 0.0512], ["Ga", 0.1667, 0.1656, 0.0516], ["Ga", 0.3317, 0.4995, 0.0516], ["Ga", 0.501, 0.8341, 0.0515], ["Ga", 0.5011, 0.3321, 0.0518], ["Ga", 0.6676, 0.6692, 0.0523], ["Ga", 0.833, 0.0007, 0.0514], ["Ga", 0.6655, 0.1653, 0.0515], ["Ga", 0.8336, 0.4987, 0.0518], ["Ga", 0.0004, 0.833, 0.0517], ["Ga", 0.9991, 0.3329, 0.0518], ["N", 0.0, 0.5, 0.0646], ["N", 0.1667, 0.8333, 0.0646], ["N", 0.0, 0.0, 0.0646], ["N", 0.1667, 0.3333, 0.0646], ["N", 0.3333, 0.6667, 0.0646], ["N", 0.3333, 0.1667, 0.0646], ["N", 0.5, 0.5, 0.0646], ["N", 0.6667, 0.8333, 0.0646], ["N", 0.5, 0.0, 0.0646], ["N", 0.6667, 0.3333, 0.0646], ["N", 0.8333, 0.6667, 0.0646], ["N", 0.8333, 0.1667, 0.0646], ["Ga", 0.0, 0.5, 0.1037], ["Ga", 0.1667, 0.8333, 0.1037], ["Ga", 0.0, 0.0, 0.1037], ["Ga", 0.1667, 0.3333, 0.1037], ["Ga", 0.3333, 0.6667, 0.1037], ["Ga", 0.3333, 0.1667, 0.1037], ["Ga", 0.5, 0.5, 0.1037], ["Ga", 0.6667, 0.8333, 0.1037], ["Ga", 0.5, 0.0, 0.1037], ["Ga", 0.6667, 0.3333, 0.1037], ["Ga", 0.8333, 0.6667, 0.1037], ["Ga", 0.8333, 0.1667, 0.1037], ["N", 0.1667, 0.6667, 0.1165], ["N", 0.3333, 1.0, 0.1165], ["N", 0.1667, 0.1667, 0.1165], ["N", 0.3333, 0.5, 0.1165], ["N", 0.5, 0.8333, 0.1165], ["N", 0.5, 0.3333, 0.1165], ["N", 0.6667, 0.6667, 0.1165], ["N", 0.8333, 1.0, 0.1165], ["N", 0.6667, 0.1667, 0.1165], ["N", 0.8333, 0.5, 0.1165], ["N", 0.0, 0.8333, 0.1165], ["N", 1.0, 0.3333, 0.1165], ["Ga", 0.1667, 0.6667, 0.1556], ["Ga", 0.3333, 1.0, 0.1556], ["Ga", 0.1667, 0.1667, 0.1556], ["Ga", 0.3333, 0.5, 0.1556], ["Ga", 0.5, 0.8333, 0.1556], ["Ga", 0.5, 0.3333, 0.1556], ["Ga", 0.6667, 0.6667, 0.1556], ["Ga", 0.8333, 1.0, 0.1556], ["Ga", 0.6667, 0.1667, 0.1556], ["Ga", 0.8333, 0.5, 0.1556], ["Ga", 0.0, 0.8333, 0.1556], ["Ga", 1.0, 0.3333, 0.1556], ["N", 0.0, 0.5, 0.1684], ["N", 0.1667, 0.8333, 0.1684], ["N", 0.0, 0.0, 0.1684], ["N", 0.1667, 0.3333, 0.1684], ["N", 0.3333, 0.6667, 0.1684], ["N", 0.3333, 0.1667, 0.1684], ["N", 0.5, 0.5, 0.1684], ["N", 0.6667, 0.8333, 0.1684], ["N", 0.5, 0.0, 0.1684], ["N", 0.6667, 0.3333, 0.1684], ["N", 0.8333, 0.6667, 0.1684], ["N", 0.8333, 0.1667, 0.1684], ["Ga", 0.0, 0.5, 0.2075], ["Ga", 0.1667, 0.8333, 0.2075], ["Ga", 0.0, 0.0, 0.2075], ["Ga", 0.1667, 0.3333, 0.2075], ["Ga", 0.3333, 0.6667, 0.2075], ["Ga", 0.3333, 0.1667, 0.2075], ["Ga", 0.5, 0.5, 0.2075], ["Ga", 0.6667, 0.8333, 0.2075], ["Ga", 0.5, 0.0, 0.2075], ["Ga", 0.6667, 0.3333, 0.2075], ["Ga", 0.8333, 0.6667, 0.2075], ["Ga", 0.8333, 0.1667, 0.2075], ["N", 0.1667, 0.6667, 0.2203], ["N", 0.3333, 1.0, 0.2203], ["N", 0.1667, 0.1667, 0.2203], ["N", 0.3333, 0.5, 0.2203], ["N", 0.5, 0.8333, 0.2203], ["N", 0.5, 0.3333, 0.2203], ["N", 0.6667, 0.6667, 0.2203], ["N", 0.8333, 1.0, 0.2203], ["N", 0.6667, 0.1667, 0.2203], ["N", 0.8333, 0.5, 0.2203], ["N", 0.0, 0.8333, 0.2203], ["N", 1.0, 0.3333, 0.2203], ["H", 0.3333, 1.0, 0.2406], ["H", 0.1667, 0.1667, 0.2406], ["H", 0.3333, 0.5, 0.2406], ["H", 0.5, 0.8333, 0.2406], ["H", 0.6667, 0.6667, 0.2406], ["H", 0.6667, 0.1667, 0.2406], ["H", 0.8333, 0.5, 0.2406], ["H", 0.0, 0.8333, 0.2406], ["H", 1.0, 0.3333, 0.2406], ["O", 0.6764, 0.2979, 0.9635], ["O", 0.3079, 0.275, 0.9212], ["B", 0.2766, 0.3558, 0.7241], ["B", 0.6642, 0.0726, 0.6574], ["O", 0.5663, 0.7053, 0.8341], ["B", 0.0815, 0.5142, 0.8917], ["B", 0.7562, 0.7531, 0.608], ["O", 0.2482, 0.3828, 0.8884], ["O", 0.3534, 0.5253, 0.8493], ["B", 0.1566, 0.757, 0.6761], ["B", 0.3803, 0.5967, 0.7143], ["B", 0.5801, 0.8269, 0.844], ["O", 0.6876, 0.6351, 0.9281], ["B", 0.6257, 0.6182, 0.7037], ["O", 0.0774, 0.0663, 0.8805], ["B", 0.9417, 0.9552, 0.9404], ["B", 0.6332, 0.596, 0.9036], ["O", 0.6672, 0.4492, 0.6394], ["O", 0.0258, 0.23, 0.922], ["O", 0.3465, 0.4845, 0.6472], ["O", 0.9418, 0.1783, 0.8768], ["O", 0.3208, 0.1709, 0.596], ["O", 0.8226, 0.9302, 0.9272], ["O", 0.6002, 0.304, 0.7583], ["O", 0.655, 0.7589, 0.7511], ["O", 0.7824, 0.8225, 0.7916], ["B", 0.3197, 0.3143, 0.8952], ["Nb", 0.4995, 0.392, 0.7701], ["O", 0.0429, 0.0157, 0.6261], ["O", 0.6855, 0.3682, 0.5967], ["B", 0.1726, 0.5509, 0.9553], ["B", 0.6458, 0.8679, 0.7407], ["O", 0.5903, 0.8621, 0.9171], ["O", 0.3478, 0.2237, 0.9644], ["O", 0.8441, 0.5339, 0.6882], ["O", 0.358, 0.3561, 0.7445], ["O", 0.0561, 0.9709, 0.9251], ["B", 0.5269, 0.4205, 0.8707], ["B", 0.0402, 0.1124, 0.6431], ["O", 0.1327, 0.8893, 0.8916], ["O", 0.1295, 0.1616, 0.6642], ["O", 0.431, 0.9333, 0.5954], ["O", 0.8363, 0.9702, 0.6786], ["O", 0.048, 0.7749, 0.6862], ["O", 0.7137, 0.3411, 0.7159], ["O", 0.5783, 0.6693, 0.8912], ["B", 0.2644, 0.4822, 0.8702], ["O", 0.7612, 0.139, 0.677], ["O", 0.1899, 0.4635, 0.9388], ["O", 0.7375, 0.7396, 0.6949], ["O", 0.7512, 0.5913, 0.9693], ["O", 0.503, 0.2214, 0.6279], ["B", 0.7553, 0.8707, 0.6966], ["O", 0.8658, 0.7495, 0.5932], ["O", 0.4136, 0.3103, 0.7985], ["O", 0.6714, 0.1628, 0.9269], ["O", 0.1644, 0.6758, 0.7354], ["B", 0.6286, 0.2546, 0.7356], ["B", 0.7867, 0.6346, 0.9442], ["O", 0.7991, 0.1657, 0.9644], ["O", 0.0295, 0.6654, 0.5855], ["O", 0.4925, 0.5006, 0.5962], ["O", 0.876, 0.1262, 0.7936], ["O", 0.3831, 0.8039, 0.6363], ["O", 0.1025, 0.2615, 0.9661], ["O", 0.0758, 0.6239, 0.9038], ["B", 0.7365, 0.4656, 0.7062], ["O", 0.3102, 0.8264, 0.9257], ["O", 0.4439, 0.9382, 0.964], ["O", 0.5586, 0.8463, 0.8703], ["O", 0.9792, 0.3844, 0.8975], ["Nb", 0.1062, 0.7791, 0.9225], ["B", 0.0447, 0.663, 0.742], ["B", 0.4909, 0.5718, 0.8438], ["B", 0.6174, 0.3451, 0.6205], ["O", 0.2974, 0.6789, 0.9633], ["O", 0.5828, 0.9283, 0.7543], ["B", 0.9781, 0.7161, 0.6079], ["Nb", 0.3471, 0.5103, 0.6137], ["B", 0.4024, 0.8899, 0.6578], ["O", 0.1841, 0.824, 0.9622], ["O", 0.4951, 0.6015, 0.7034], ["O", 0.944, 0.1535, 0.6392], ["O", 0.2919, 0.8552, 0.6745], ["B", 0.688, 0.7212, 0.7749], ["O", 0.1825, 0.3714, 0.5977], ["O", 0.0467, 0.5184, 0.9651], ["O", 0.6208, 0.4804, 0.8917], ["O", 0.6359, 0.94, 0.8273], ["O", 0.0848, 0.6127, 0.6716], ["O", 0.9499, 0.9408, 0.9664], ["O", 0.9214, 0.0123, 0.8446], ["B", 0.3957, 0.8172, 0.6095], ["O", 0.6445, 0.8332, 0.9623], ["O", 0.9208, 0.693, 0.9344], ["B", 0.3486, 0.2008, 0.938], ["B", 0.7192, 0.2124, 0.9526], ["O", 0.357, 0.6871, 0.5964], ["B", 0.978, 0.0852, 0.8674], ["O", 0.926, 0.6377, 0.7469], ["B", 0.3688, 0.1471, 0.6195], ["O", 0.2115, 0.2456, 0.7073], ["O", 0.2717, 0.0446, 0.6356], ["B", 0.7666, 0.583, 0.6336], ["O", 0.9004, 0.6176, 0.6277], ["B", 0.5774, 0.7927, 0.8931], ["B", 0.137, 0.9684, 0.6265], ["O", 0.1881, 0.5473, 0.8742], ["B", 0.1054, 0.3177, 0.9423], ["O", 0.527, 0.9994, 0.6647], ["B", 0.5096, 0.985, 0.7424], ["O", 0.87, 0.1559, 0.5956], ["O", 0.9856, 0.2008, 0.6945], ["O", 0.6222, 0.5827, 0.7808], ["O", 0.0998, 0.8427, 0.6153], ["O", 0.3656, 0.9, 0.7404], ["B", 0.306, 0.7664, 0.7319], ["O", 0.2652, 0.4739, 0.7204], ["O", 0.381, 0.1078, 0.9271], ["B", 0.3177, 0.8249, 0.9549], ["O", 0.4039, 0.3027, 0.8764], ["Nb", 0.8118, 0.9798, 0.8126], ["Nb", 0.4895, 0.0239, 0.9168], ["B", 0.1087, 0.2054, 0.6887], ["B", 0.6891, 0.8755, 0.9375], ["B", 0.0867, 0.9808, 0.8979], ["O", 0.6968, 0.9145, 0.7158], ["O", 0.5708, 0.1144, 0.7324], ["O", 0.689, 0.8152, 0.5973], ["B", 0.9854, 0.2634, 0.8988], ["O", 0.7237, 0.6824, 0.6314], ["O", 0.705, 0.0828, 0.6311], ["O", 0.488, 0.0363, 0.8832], ["O", 0.5543, 0.4942, 0.8475], ["B", 0.8385, 0.1295, 0.6216], ["B", 0.8621, 0.1074, 0.6827], ["O", 0.641, 0.5075, 0.7116], ["O", 0.3855, 0.7218, 0.7192], ["B", 0.9748, 0.6284, 0.6824]]}, "definitions": "The barrier for holes is the channel's valence edge less the insulator's, and that for electrons is the insulator's conduction edge less the channel's. By our own rule, the glass's valence edge passes over one filled level for every 20 anions, which in oxides usually puts it 0.2 to 0.7 eV under the highest, and with nitrogen can put it further. Its conduction edge passes over up to as many empty levels that are spread over fewer than ten atoms.", "run_times": ["r²SCAN and HSE06 on the channel's crystal (4 atoms): 11 s on 16 vCPUs (Intel Xeon).", "melt, quench and vibrations of the glass with PET-MAD, 6 runs (130 atoms): 2,353 to 3,696 s each on 4 vCPUs (AMD EPYC).", "r²SCAN relaxation of the glass in the DFT code, 6 runs (130 atoms): 389 to 1,082 s each on 16 vCPUs (AMD EPYC, Intel Xeon).", "levels of the glass in the DFT code, once with HSE06 and twice with dielectric-dependent PBE0, 6 runs (130 atoms): 243 to 851 s each on 16 vCPUs (AMD EPYC, Intel Xeon).", "melt and quench of the insulator on the channel with PET-MAD, 10 runs (307 atoms): 897 to 2,189 s each on 16 vCPUs (AMD EPYC, Intel Xeon).", "r²SCAN relaxation of the stack in the DFT code, 10 runs (397 atoms): 556 to 1,227 s each on 16 vCPUs (AMD EPYC, Intel Xeon)."]}